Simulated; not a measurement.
{"formula": "HoZnAsO", "space_group": "P4/nmm", "property": "orbital make-up of the electronic states", "method": {"name": "r²SCAN, with Löwdin's projections of the states", "program": "our DFT code", "known_error": "In our tests on 61 crystals, our DFT code and VASP agreed within 0.05 eV on a centre and 1 point on a share nine times in ten, but another choice of orbitals often changes a share by 10 to 60% of itself, and typically moves a centre by 0.1 eV, or by 0.3 for an early metal's d and 0.7 for a metal's p."}, "notes": ["Our DFT code projects the states on free atoms' orbitals, made orthogonal by Löwdin's method, and our own script averages over energy, so counts and shares are approximate.", "A shell's centre is the mean energy of the middle 80% of its filled states, over all its element's atoms, and its marks are the means around their 10% and 90% points. Its count includes its share of the bonds, so a formally empty shell has one too.", "What a shell has below the lowest energy that is counted, as in the 2s bands of N, O and F, is left out, so its count can be short.", "In our tests against measurement (in arXiv:1505.05245 and arXiv:2007.11150), r²SCAN put the d states of Zn and Cd 1.6 to 3.2 eV too high.", "Energies are from the valence-band top, and states are counted down to −12 eV, or −17 for Zn 3d and As 4s. A shell may have gaps between its marks, so its centre is a mean and needn't be a level. Weight in a distant band can pull a mark far out, and the centre too.", "The shares of the highest filled and the lowest empty state are means over any states that are degenerate with them. Those within 0.3 eV can differ, since a flatter band nearby can outweigh that state.", "The d shell of Ho is wide enough to take in part of the neighbours' states, so its weight in the filled states can be too high.", "The remaining notes are on the crystal's structure and ground state.", "Ho is calculated as trivalent, with its 4f electrons held in the core, so their moment and levels are left out. Its PAW file is pslibrary's, regenerated with an added f projector that was set by agreement with VASP.", "The gap in r²SCAN is typically 20 to 30% too narrow, by our tests."], "caution": "Some of these results are doubtful; see the notes after them.", "values": {"filled_shells": {"Ho 5d": {"electrons_per_atom": 1.4, "centre_eV": -4.71, "lower_mark_eV": -7.6, "upper_mark_eV": -2.1}, "Zn 3d": {"electrons_per_atom": 10.0, "centre_eV": -7.59, "lower_mark_eV": -8.0, "upper_mark_eV": -7.2}, "As 4s": {"electrons_per_atom": 1.7, "centre_eV": -10.91, "lower_mark_eV": -12.1, "upper_mark_eV": -5.5}, "As 4p": {"electrons_per_atom": 4.5, "centre_eV": -2.8, "lower_mark_eV": -6.0, "upper_mark_eV": -0.8}, "O 2p": {"electrons_per_atom": 4.9, "centre_eV": -4.5, "lower_mark_eV": -5.7, "upper_mark_eV": -3.1}}, "shares_within_0.3_eV_of_the_valence_band_top_percent": {"As 4p": 84, "Ho 5d": 7, "Zn 3d": 4, "O 2p": 3, "the rest": 3}, "shares_within_0.3_eV_of_the_conduction_band_bottom_percent": {"Ho 5d": 42, "As 4p": 5, "O 2p": 4, "As 4s": 2, "Zn 3d": 1, "the rest": 46}, "shares_of_the_highest_filled_state_percent": {"As 4p": 84, "Ho 5d": 5, "O 2p": 5, "Zn 3d": 4, "the rest": 1}, "shares_of_the_lowest_empty_state_percent": {"Ho 5d": 29, "As 4s": 7, "O 2p": 3, "As 4p": 2, "Zn 3d": 1, "the rest": 59}}, "structure": {"origin_choice": 2, "cell": {"a": 3.913, "c": 8.84}, "sites": [["Ho", "2c", 0.25, 0.25, 0.3788], ["Zn", "2a", 0.75, 0.25, 0], ["As", "2c", 0.25, 0.25, 0.8179], ["O", "2b", 0.75, 0.25, 0.5]], "relaxed_in": "r²SCAN", "starting_structure": "a calculated one, made by putting other elements into a structure from the Materials Project or the Crystallography Open Database and relaxing it with the learned potential PET-OMat"}, "ground_state": {"method": "r²SCAN", "program": "our DFT code", "energy_above_hull_meV_per_atom": 0, "magnetic_order_without_4f_moments": "none"}, "notes_on_the_results": {"notes": ["The rest of the states lies in shells that aren't named, such as most elements' outer s, or in no orbital, as between the atoms. At the conduction-band bottom it is so large that the named shells are a poor description. Most metals' empty p shells aren't projected on, so their neighbours' counts and shares take in part of that weight."]}, "run_times": {"this_property": ["Our DFT code, r²SCAN single point with density of states (8 atoms, 147 k-points, 1,372-point k-mesh for the density of states): 11 s on 16 vCPUs (Intel Xeon)."]}}